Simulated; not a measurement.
{"formula": "Ba4Ag", "space_group": "I4/m", "property": "Bader charges", "method": {"name": "r²SCAN, with Bader's analysis of the density", "program": "our DFT code", "known_error": "In our tests on over 100 crystals, our DFT code's and VASP's mean charges of an element differed by 0.01 e in the median, and by about 0.3 e at most, in perchlorates, where our DFT code's match a calculation with all the electrons."}, "notes": ["A Bader charge is not an oxidation state: in a salt it's usually smaller, and in an alloy it also counts how the atoms share the space.", "Our own script averages the atoms' charges, and gives any maximum of the density on a bond between two like atoms of a non-metal or metalloid to those atoms.", "Electrons between the atoms, as in an electride, count as an atom's unless the density has a maximum there."], "caution": "The crystal's structure or ground state is in some doubt; see the notes after the results.", "structure": {"cell": {"a": 10.997, "c": 4.292}, "sites": [["Ba", "8h", 0.2481, 0.4424, 0], ["Ag", "2a", 0, 0, 0]], "relaxed_in": "r²SCAN", "starting_structure": "a calculated one from the Alexandria database"}, "values": {"mean_charges_e": {"Ba": 0.42, "Ag": -1.69}, "mean_basin_volumes_Å3": {"Ba": 52.3, "Ag": 50.3}}, "ground_state": {"method": "r²SCAN", "program": "our DFT code", "energy_above_hull_meV_per_atom": 14, "magnetic_order": "antiferromagnetic"}, "notes_on_the_results": {"notes": ["The remaining notes are on the crystal's structure and ground state.", "Only some starts reach its moments, and DFT often gives such a metal moments that the real one lacks, so this one's may not be real."]}, "run_times": {"this_property": ["Our DFT code, r²SCAN single point with Bader charges (10 atoms, 192 k-points, spin-polarised): 7.1 min on 16 vCPUs (AMD EPYC)."]}}